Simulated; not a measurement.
{"material": "PdSn on GaN(0001)", "family": "contacts to nitride semiconductors", "design": {"semiconductor": "GaN", "face": "(0001)", "contact": "PdSn"}, "name": "PdSn on GaN(0001)", "semiconductor": "GaN", "semiconductor_face": "(0001)", "contact": "PdSn", "contact_structure": "relaxed from COD 9008938", "contact_space_group": "Pnma", "spin": "none, so any magnetic order is left out", "terminating_element": null, "segregated_element": null, "method": "Periodic cells of alternating semiconductor and contact, each with two interfaces and its own orientation of the contact, which takes the strain. The learned potential PET-MAD chose each cell's endings and arrangement. Our DFT code then relaxed all but the semiconductor's middle in r²SCAN (PAW, 480 eV). A barrier joins r²SCAN's Fermi level to the bulk's HSE06 band edges through the electrostatic potential in that middle, with spin–orbit coupling in the valence edge. It is the named face's, and the interface energy is the mean of that face's and the opposite one's. The interface energy is against the bulk semiconductor and the strained contact, whose strain energy is the learned potential's, at the chemical potentials given, which are in the middle of any range that is left free, and against the pure element for any added atoms. That with no reservoir has each cell at the potentials that favour it least, of those that the two crystals allow. A relaxation has settled once its forces are under 0.12 eV/Å and the next step promises under 0.03 eV, or once they are under 0.35 eV/Å and two steps have gained under 0.03 eV.", "check_against_measurements": {"summary": "This method failed its comparison with measurements on such contacts. Against published electron barriers of 13 contacts on GaN and AlN, it was 1.16 eV off (root mean square), though studies of n-type and p-type layers differ by more than that among themselves. Within one study, the difference between two contacts was 1.00 eV off, which is worse than the 0.42 eV of predicting none. AlGaN₂, BN, most compounds and interface energies are unchecked. That comparison came before the search was made to favour stoichiometric faces, and a rerun of most of its cases was still worse than predicting none. The calculated gaps of GaN and AlN are 3.15 and 5.61 eV, against a measured 3.43 (Liu et al., MRS Proceedings) and 6.02 (Physical Review B 82, 075208, 2010). So these values are this method's, and aren't known to be a real contact's.", "properties": {}}, "notes": ["on this polar face the barrier is rough, as the potential's slope in the semiconductor's middle is followed in a straight line to the face", "every interface is clean and at 0 K; the search lets the outer 3 to 4 Å of each crystal mix, which for a reactive metal can take up most or all of the contact, as that may be only 11 Å thick", "the search is short and can miss the lowest arrangement, and the barriers have no image lowering or band bending", "the k-mesh is shifted to leave out the zone's centre, so states at a band's very edge aren't sampled; a negative barrier means that the Fermi level lies in the band, and its size is rough", "VASP supplied the band edges' small steps from the k-mesh to the true extrema, and the spin–orbit shift", "in choosing the cells, any more or less N than a stoichiometric face has was priced at whichever end of the semiconductor's range of chemical potentials favours it least", "the search could add or remove outer atoms, so the element that meets the contact needn't be the one that usually ends this face"], "electron_barrier_eV": 1.01, "hole_barrier_eV": 2.14, "hse06_band_gap_eV": 3.15, "interface_energy_J_per_m2": 1.76, "interface_energy_with_no_reservoir_J_per_m2": 1.89, "values_are": "means over the cells", "cells_without_a_result": 0, "barrier_standard_error_eV": 0.19, "barrier_standard_error_is": "from the 0.27 eV by which such a contact's cells usually scatter", "chemical_potentials_against_the_elements_eV": {"Ga": -0.65, "N": -0.65, "Pd": -0.57, "Sn": -0.57}, "cells": [{"contact_face": "(001)", "contact_strains_percent": [4.0, -6.3], "area_angstrom2": 70.4, "formula": "Ga72N72Pd31Sn27", "electron_barrier_eV": 0.98, "hole_barrier_eV": 2.17, "interface_energy_J_per_m2": 1.75, "rough_electron_barrier_at_the_opposite_face_eV": 1.75, "k_mesh": [4, 2, 1], "largest_force_eV_per_angstrom": 0.074, "relaxation_settled": true, "thickest_mixed_layer_angstrom": 0.0, "contact_atoms": 58, "contact_atoms_over_3.6_angstrom_from_the_semiconductors": 40, "structure_from_the_learned_potential": {"lattice_angstrom": [[6.377, 0.0, 0.0], [0.0, 11.045, 0.0], [1.499, 2.657, 39.513]], "species": ["Sn", "Sn", "Sn", "Sn", "Sn", "Sn", "Pd", "Pd", "Pd", "Pd", "Pd", "Sn", "Pd", "Sn", "Sn", "N", "N", "N", "N", "N", "N", "N", "N", "Ga", "Ga", "Ga", "Ga", "Ga", "Ga", "Ga", "Ga", "N", "N", "N", "N", "N", "N", "N", "N", "Ga", "Ga", "Ga", "Ga", "Ga", "Ga", "Ga", "Ga", "N", "N", "N", "N", "N", "N", "N", "N", "Ga", "Ga", "Ga", "Ga", "Ga", "Ga", "Ga", "Ga", "N", "N", "N", "N", "N", "N", "N", "N", "Ga", "Ga", "Ga", "Ga", "Ga", "Ga", "Ga", "Ga", "N", "N", "N", "N", "N", "N", "N", "N", "Ga", "Ga", "Ga", "Ga", "Ga", "Ga", "Ga", "Ga", "N", "N", "N", "N", "N", "N", "N", "N", "Ga", "Ga", "Ga", "Ga", "Ga", "Ga", "Ga", "Ga", "N", "N", "N", "N", "N", "N", "N", "N", "Ga", "Ga", "Ga", "Ga", "Ga", "Ga", "Ga", "Ga", "N", "N", "N", "N", "N", "N", "N", "N", "Ga", "Ga", "Ga", "Ga", "Ga", "Ga", "Ga", "Ga", "N", "N", "N", "N", "N", "N", "N", "N", "Ga", "Ga", "Ga", "Ga", "Ga", "Ga", "Ga", "Ga", "Pd", "Pd", "Pd", "Pd", "Pd", "Pd", "Pd", "Sn", "Sn", "Sn", "Sn", "Sn", "Sn", "Pd", "Pd", "Pd", "Pd", "Pd", "Pd", "Sn", "Sn", "Sn", "Sn", "Sn", "Sn", "Pd", "Pd", "Pd", "Pd", "Pd", "Pd", "Sn", "Sn", "Sn", "Sn", "Sn", "Sn", "Pd", "Pd", "Pd", "Pd", "Pd", "Pd"], "cartesian_positions_angstrom": [[4.313, 0.892, -15.6], [4.292, 4.601, -15.563], [4.778, 8.262, -15.535], [1.938, 6.551, -14.729], [1.977, 9.967, -14.721], [1.954, 2.73, -12.851], [0.349, 1.188, -14.306], [0.338, 4.292, -14.265], [3.458, 0.363, -12.985], [3.413, 5.117, -12.986], [4.425, 8.298, -12.888], [4.942, 2.746, -12.806], [1.548, 8.251, -12.76], [5.961, 6.185, -12.657], [6.036, 10.35, -12.66], [3.203, 5.475, -10.749], [3.21, 0.038, -10.729], [4.738, 8.29, -10.648], [4.863, 2.763, -10.663], [6.347, 5.589, -10.642], [1.628, 2.755, -10.721], [6.358, 10.979, -10.645], [1.569, 8.28, -10.624], [1.599, 4.634, -10.12], [3.231, 1.826, -10.048], [3.167, 7.32, -10.117], [1.65, 10.125, -10.086], [4.771, 4.619, -10.033], [0.052, 1.794, -10.067], [4.71, 10.107, -9.995], [6.348, 7.441, -9.972], [1.585, 4.602, -8.139], [3.204, 1.852, -8.1], [3.18, 7.347, -8.112], [4.786, 4.597, -8.088], [1.61, 10.132, -8.106], [0.021, 1.83, -8.116], [4.774, 10.127, -8.057], [6.366, 7.377, -8.043], [1.604, 2.772, -7.476], [3.179, 5.52, -7.472], [4.804, 2.758, -7.465], [1.607, 8.289, -7.466], [0.004, 5.524, -7.463], [0.012, 11.034, -7.465], [3.184, 0.012, -7.446], [4.755, 8.276, -7.445], [0.003, -0.001, -5.509], [3.188, 11.052, -5.497], [1.598, 2.764, -5.519], [6.38, 5.52, -5.508], [4.791, 2.758, -5.511], [3.187, 5.518, -5.512], [1.597, 8.287, -5.506], [4.775, 8.283, -5.493], [4.784, 10.126, -4.87], [1.596, 10.125, -4.868], [6.384, 1.839, -4.872], [4.784, 4.602, -4.874], [3.192, 1.847, -4.87], [1.595, 4.602, -4.87], [6.378, 7.365, -4.874], [3.184, 7.36, -4.868], [4.783, 10.125, -2.917], [1.594, 10.125, -2.917], [6.377, 1.841, -2.917], [4.783, 4.602, -2.917], [3.188, 1.841, -2.917], [1.594, 4.602, -2.917], [6.377, 7.363, -2.917], [3.188, 7.363, -2.917], [0.0, 0.0, -2.277], [3.188, 11.045, -2.277], [1.594, 2.761, -2.277], [6.377, 5.522, -2.277], [4.783, 2.761, -2.277], [3.188, 5.522, -2.277], [1.594, 8.284, -2.277], [4.783, 8.284, -2.277], [0.0, 0.0, -0.32], [3.188, 11.045, -0.32], [1.594, 2.761, -0.32], [6.377, 5.522, -0.32], [4.783, 2.761, -0.32], [3.188, 5.522, -0.32], [1.594, 8.284, -0.32], [4.783, 8.284, -0.32], [4.783, 10.125, 0.32], [1.594, 10.125, 0.32], [6.377, 1.841, 0.32], [4.783, 4.602, 0.32], [3.188, 1.841, 0.32], [1.594, 4.602, 0.32], [6.377, 7.363, 0.32], [3.188, 7.363, 0.32], [4.783, 10.125, 2.277], [1.594, 10.125, 2.277], [6.377, 1.841, 2.277], [4.783, 4.602, 2.277], [3.188, 1.841, 2.277], [1.594, 4.602, 2.277], [6.377, 7.363, 2.277], [3.188, 7.363, 2.277], [0.0, 0.0, 2.917], [3.188, 11.045, 2.917], [1.594, 2.761, 2.917], [6.377, 5.522, 2.917], [4.783, 2.761, 2.917], [3.188, 5.522, 2.917], [1.594, 8.284, 2.917], [4.783, 8.284, 2.917], [0.002, 0.0, 4.877], [3.184, 11.044, 4.88], [1.592, 2.762, 4.882], [6.374, 5.522, 4.876], [4.786, 2.757, 4.875], [3.19, 5.521, 4.88], [1.588, 8.283, 4.876], [4.781, 8.284, 4.873], [4.785, 10.126, 5.499], [1.59, 10.12, 5.512], [6.376, 1.837, 5.51], [4.786, 4.596, 5.502], [3.192, 1.843, 5.498], [1.591, 4.607, 5.503], [6.371, 7.362, 5.506], [3.185, 7.369, 5.496], [3.181, 7.374, 7.454], [4.788, 4.585, 7.467], [4.787, 10.131, 7.456], [6.358, 7.358, 7.468], [3.195, 1.849, 7.461], [0.002, 1.835, 7.483], [1.589, 4.614, 7.472], [1.588, 10.111, 7.482], [1.602, 2.766, 8.061], [3.191, 11.051, 8.061], [3.205, 5.536, 8.049], [4.785, 2.754, 8.118], [6.372, -0.007, 8.108], [1.578, 8.259, 8.099], [6.36, 5.525, 8.101], [4.769, 8.297, 8.09], [3.235, 5.548, 9.999], [3.19, 11.057, 10.008], [1.616, 2.784, 10.04], [4.75, 8.318, 10.041], [6.348, 5.518, 10.081], [4.8, 2.73, 10.11], [1.548, 8.217, 10.084], [6.381, -0.021, 10.105], [1.634, 10.061, 10.624], [1.626, 4.68, 10.593], [3.203, 1.817, 10.778], [0.044, 1.829, 10.725], [3.196, 7.37, 10.778], [6.293, 7.358, 10.762], [4.739, 10.129, 10.776], [4.762, 4.589, 10.788], [1.736, 3.14, 12.582], [1.872, 0.426, 12.692], [2.978, 5.624, 12.78], [3.003, 8.989, 12.87], [4.795, 3.459, 13.133], [5.151, 7.297, 13.04], [4.761, 11.142, 13.144], [0.359, 9.291, 13.575], [0.363, 5.334, 13.566], [0.182, 1.749, 14.155], [2.826, 3.594, 14.977], [2.983, 7.232, 14.908], [2.903, 10.891, 15.112], [4.857, 5.334, 15.584], [4.88, 9.11, 15.591], [4.612, 1.774, 15.86], [1.554, 1.719, 16.569], [1.502, 5.499, 16.368], [1.493, 8.982, 16.364], [6.022, 10.903, 17.233], [6.051, 3.605, 17.244], [5.945, 7.226, 17.148], [3.557, 1.709, 18.377], [3.497, 5.404, 18.164], [3.53, 9.083, 18.154], [1.626, 10.894, 19.006], [1.659, 3.54, 19.002], [1.623, 7.286, 18.898], [4.761, 10.846, 19.806], [4.812, 3.643, 19.777], [4.8, 7.226, 19.694], [0.29, 1.716, 20.487], [0.39, 5.443, 20.431], [0.322, 9.037, 20.503], [2.687, 10.902, 21.624], [2.902, 3.639, 21.627], [2.908, 7.201, 21.556], [4.728, 1.517, 22.323], [4.819, 5.425, 22.238], [4.737, 9.27, 22.34], [1.453, 1.904, 22.991], [1.417, 5.447, 22.905], [1.429, 8.856, 23.0]]}, "structure_relaxed_in_r2scan": {"lattice_angstrom": [[6.377, 0.0, 0.0], [0.0, 11.045, 0.0], [1.523, 2.64, 39.491]], "species": ["Sn", "Sn", "Sn", "Sn", "Sn", "Sn", "Pd", "Pd", "Pd", "Pd", "Pd", "Sn", "Pd", "Sn", "Sn", "N", "N", "N", "N", "N", "N", "N", "N", "Ga", "Ga", "Ga", "Ga", "Ga", "Ga", "Ga", "Ga", "N", "N", "N", "N", "N", "N", "N", "N", "Ga", "Ga", "Ga", "Ga", "Ga", "Ga", "Ga", "Ga", "N", "N", "N", "N", "N", "N", "N", "N", "Ga", "Ga", "Ga", "Ga", "Ga", "Ga", "Ga", "Ga", "N", "N", "N", "N", "N", "N", "N", "N", "Ga", "Ga", "Ga", "Ga", "Ga", "Ga", "Ga", "Ga", "N", "N", "N", "N", "N", "N", "N", "N", "Ga", "Ga", "Ga", "Ga", "Ga", "Ga", "Ga", "Ga", "N", "N", "N", "N", "N", "N", "N", "N", "Ga", "Ga", "Ga", "Ga", "Ga", "Ga", "Ga", "Ga", "N", "N", "N", "N", "N", "N", "N", "N", "Ga", "Ga", "Ga", "Ga", "Ga", "Ga", "Ga", "Ga", "N", "N", "N", "N", "N", "N", "N", "N", "Ga", "Ga", "Ga", "Ga", "Ga", "Ga", "Ga", "Ga", "N", "N", "N", "N", "N", "N", "N", "N", "Ga", "Ga", "Ga", "Ga", "Ga", "Ga", "Ga", "Ga", "Pd", "Pd", "Pd", "Pd", "Pd", "Pd", "Pd", "Sn", "Sn", "Sn", "Sn", "Sn", "Sn", "Pd", "Pd", "Pd", "Pd", "Pd", "Pd", "Sn", "Sn", "Sn", "Sn", "Sn", "Sn", "Pd", "Pd", "Pd", "Pd", "Pd", "Pd", "Sn", "Sn", "Sn", "Sn", "Sn", "Sn", "Pd", "Pd", "Pd", "Pd", "Pd", "Pd"], "cartesian_positions_angstrom": [[4.322, 0.891, -15.584], [4.313, 4.626, -15.555], [4.77, 8.266, -15.49], [1.91, 6.548, -14.738], [1.932, 9.993, -14.714], [1.923, 2.732, -12.851], [0.299, 1.214, -14.287], [0.31, 4.297, -14.255], [3.469, 0.408, -12.975], [3.422, 5.092, -12.974], [4.417, 8.295, -12.844], [4.907, 2.762, -12.817], [1.555, 8.255, -12.753], [5.944, 6.193, -12.658], [6.013, 10.347, -12.666], [3.198, 5.476, -10.741], [3.205, 0.041, -10.722], [4.737, 8.291, -10.627], [4.869, 2.765, -10.68], [6.347, 5.599, -10.652], [1.626, 2.758, -10.724], [6.358, 10.973, -10.657], [1.571, 8.279, -10.633], [1.595, 4.634, -10.123], [3.231, 1.83, -10.055], [3.165, 7.319, -10.113], [1.649, 10.124, -10.089], [4.77, 4.621, -10.042], [0.053, 1.792, -10.077], [4.705, 10.11, -9.994], [6.35, 7.445, -9.967], [1.582, 4.602, -8.14], [3.206, 1.854, -8.103], [3.177, 7.346, -8.107], [4.785, 4.597, -8.093], [1.608, 10.129, -8.105], [0.021, 1.826, -8.122], [4.772, 10.126, -8.054], [6.367, 7.376, -8.039], [1.603, 2.77, -7.481], [3.177, 5.517, -7.475], [4.805, 2.758, -7.469], [1.606, 8.288, -7.462], [0.002, 5.521, -7.464], [0.011, 11.033, -7.465], [3.182, 0.013, -7.449], [4.753, 8.276, -7.446], [0.003, 0.001, -5.508], [3.186, 11.054, -5.498], [1.597, 2.764, -5.52], [6.379, 5.521, -5.507], [4.791, 2.76, -5.513], [3.186, 5.518, -5.512], [1.596, 8.288, -5.502], [4.774, 8.284, -5.493], [4.782, 10.128, -4.873], [1.595, 10.126, -4.87], [6.383, 1.841, -4.875], [4.783, 4.603, -4.877], [3.191, 1.848, -4.874], [1.594, 4.602, -4.873], [6.376, 7.366, -4.876], [3.184, 7.36, -4.87], [4.783, 10.125, -2.917], [1.594, 10.125, -2.917], [6.377, 1.841, -2.917], [4.783, 4.602, -2.917], [3.188, 1.841, -2.917], [1.594, 4.602, -2.917], [6.377, 7.363, -2.917], [3.188, 7.363, -2.917], [0.0, 0.0, -2.277], [3.188, 11.045, -2.277], [1.594, 2.761, -2.277], [6.377, 5.522, -2.277], [4.783, 2.761, -2.277], [3.188, 5.522, -2.277], [1.594, 8.284, -2.277], [4.783, 8.284, -2.277], [0.0, 0.0, -0.32], [3.188, 11.045, -0.32], [1.594, 2.761, -0.32], [6.377, 5.522, -0.32], [4.783, 2.761, -0.32], [3.188, 5.522, -0.32], [1.594, 8.284, -0.32], [4.783, 8.284, -0.32], [4.783, 10.125, 0.32], [1.594, 10.125, 0.32], [6.377, 1.841, 0.32], [4.783, 4.602, 0.32], [3.188, 1.841, 0.32], [1.594, 4.602, 0.32], [6.377, 7.363, 0.32], [3.188, 7.363, 0.32], [4.783, 10.125, 2.277], [1.594, 10.125, 2.277], [6.377, 1.841, 2.277], [4.783, 4.602, 2.277], [3.188, 1.841, 2.277], [1.594, 4.602, 2.277], [6.377, 7.363, 2.277], [3.188, 7.363, 2.277], [0.0, 0.0, 2.917], [3.188, 11.045, 2.917], [1.594, 2.761, 2.917], [6.377, 5.522, 2.917], [4.783, 2.761, 2.917], [3.188, 5.522, 2.917], [1.594, 8.284, 2.917], [4.783, 8.284, 2.917], [0.003, -0.0, 4.875], [3.184, 11.043, 4.877], [1.592, 2.764, 4.878], [6.375, 5.521, 4.874], [4.786, 2.757, 4.874], [3.19, 5.52, 4.878], [1.588, 8.28, 4.873], [4.781, 8.284, 4.872], [4.785, 10.124, 5.498], [1.591, 10.115, 5.509], [6.378, 1.837, 5.509], [4.786, 4.596, 5.502], [3.188, 1.842, 5.496], [1.591, 4.606, 5.507], [6.371, 7.36, 5.508], [3.185, 7.367, 5.499], [3.182, 7.368, 7.452], [4.789, 4.581, 7.463], [4.786, 10.126, 7.452], [6.358, 7.352, 7.466], [3.188, 1.842, 7.454], [0.005, 1.829, 7.478], [1.591, 4.61, 7.473], [1.59, 10.098, 7.473], [1.602, 2.763, 8.078], [3.188, 11.043, 8.066], [3.207, 5.531, 8.066], [4.781, 2.744, 8.107], [6.378, -0.018, 8.101], [1.579, 8.246, 8.114], [6.361, 5.52, 8.112], [4.768, 8.29, 8.101], [3.242, 5.539, 10.011], [3.186, 11.039, 10.007], [1.609, 2.774, 10.054], [4.75, 8.314, 10.045], [6.349, 5.51, 10.089], [4.789, 2.707, 10.081], [1.552, 8.196, 10.085], [6.392, -0.04, 10.085], [1.638, 10.033, 10.644], [1.629, 4.678, 10.62], [3.202, 1.796, 10.812], [0.03, 1.811, 10.697], [3.202, 7.365, 10.831], [6.29, 7.353, 10.796], [4.744, 10.124, 10.765], [4.766, 4.562, 10.768], [1.736, 3.163, 12.625], [1.781, 0.425, 12.696], [2.943, 5.663, 12.848], [2.988, 9.001, 12.934], [4.78, 3.422, 13.084], [5.124, 7.3, 13.057], [4.763, 11.237, 13.071], [0.326, 9.267, 13.616], [0.346, 5.36, 13.621], [0.179, 1.791, 14.211], [2.873, 3.579, 15.003], [2.989, 7.256, 14.968], [2.926, 10.959, 15.074], [4.842, 5.335, 15.616], [4.841, 9.171, 15.626], [4.629, 1.78, 15.9], [1.576, 1.725, 16.563], [1.496, 5.474, 16.329], [1.5, 9.068, 16.333], [6.032, 10.934, 17.26], [6.068, 3.606, 17.262], [5.982, 7.258, 17.104], [3.55, 1.729, 18.402], [3.473, 5.411, 18.176], [3.496, 9.104, 18.174], [1.626, 10.923, 19.021], [1.654, 3.557, 19.028], [1.607, 7.277, 18.89], [4.778, 10.859, 19.805], [4.82, 3.661, 19.775], [4.807, 7.247, 19.667], [0.278, 1.73, 20.502], [0.358, 5.457, 20.432], [0.327, 9.051, 20.488], [2.73, 10.901, 21.629], [2.919, 3.612, 21.625], [2.932, 7.21, 21.548], [4.754, 1.529, 22.364], [4.814, 5.419, 22.28], [4.771, 9.243, 22.346], [1.463, 1.871, 22.96], [1.452, 5.439, 22.878], [1.447, 8.877, 22.96]]}}, {"contact_face": "(100)", "contact_strains_percent": [-1.2, -6.3], "area_angstrom2": 70.4, "formula": "Ga72N72Pd24Sn24", "electron_barrier_eV": 1.05, "hole_barrier_eV": 2.1, "interface_energy_J_per_m2": 1.77, "rough_electron_barrier_at_the_opposite_face_eV": 0.92, "k_mesh": [4, 2, 1], "largest_force_eV_per_angstrom": 0.11, "relaxation_settled": true, "thickest_mixed_layer_angstrom": 0.0, "contact_atoms": 48, "contact_atoms_over_3.6_angstrom_from_the_semiconductors": 32, "structure_from_the_learned_potential": {"lattice_angstrom": [[6.377, 0.0, 0.0], [0.0, 11.045, 0.0], [0.496, -5.29, 36.988]], "species": ["Sn", "Sn", "Sn", "Pd", "Pd", "Pd", "Pd", "Pd", "Sn", "Sn", "Pd", "Sn", "Sn", "Sn", "Sn", "N", "N", "N", "N", "N", "N", "N", "N", "Ga", "Ga", "Ga", "Ga", "Ga", "Ga", "Ga", "Ga", "N", "N", "N", "N", "N", "N", "N", "N", "Ga", "Ga", "Ga", "Ga", "Ga", "Ga", "Ga", "Ga", "N", "N", "N", "N", "N", "N", "N", "N", "Ga", "Ga", "Ga", "Ga", "Ga", "Ga", "Ga", "Ga", "N", "N", "N", "N", "N", "N", "N", "N", "Ga", "Ga", "Ga", "Ga", "Ga", "Ga", "Ga", "Ga", "N", "N", "N", "N", "N", "N", "N", "N", "Ga", "Ga", "Ga", "Ga", "Ga", "Ga", "Ga", "Ga", "N", "N", "N", "N", "N", "N", "N", "N", "Ga", "Ga", "Ga", "Ga", "Ga", "Ga", "Ga", "Ga", "N", "N", "N", "N", "N", "N", "N", "N", "Ga", "Ga", "Ga", "Ga", "Ga", "Ga", "Ga", "Ga", "N", "N", "N", "N", "N", "N", "N", "N", "Ga", "Ga", "Ga", "Ga", "Ga", "Ga", "Ga", "Ga", "N", "N", "N", "N", "N", "N", "N", "N", "Ga", "Ga", "Ga", "Ga", "Ga", "Ga", "Ga", "Ga", "Pd", "Pd", "Pd", "Pd", "Pd", "Pd", "Sn", "Sn", "Sn", "Sn", "Sn", "Sn", "Pd", "Pd", "Pd", "Pd", "Pd", "Pd", "Sn", "Sn", "Sn", "Sn", "Sn", "Sn", "Pd", "Pd", "Pd", "Pd", "Pd", "Pd", "Sn", "Sn", "Sn"], "cartesian_positions_angstrom": [[3.09, 9.054, -15.91], [2.898, 1.635, -15.678], [2.762, 5.542, -15.622], [5.226, 5.253, -14.684], [5.503, 9.352, -14.566], [5.474, 1.48, -14.459], [1.469, 3.51, -14.314], [1.579, 10.646, -14.374], [3.803, -0.123, -12.966], [4.171, 3.216, -12.933], [3.025, 5.651, -12.899], [1.491, 8.279, -12.893], [4.611, 7.744, -12.797], [0.423, 5.469, -12.703], [0.923, 1.408, -12.514], [3.296, 11.034, -10.775], [4.708, 2.82, -10.739], [1.578, 8.33, -10.699], [1.516, 2.641, -10.693], [4.793, 8.235, -10.691], [0.083, 0.122, -10.746], [3.151, 5.532, -10.664], [0.021, 5.491, -10.628], [1.637, 10.178, -10.108], [4.89, 10.125, -10.126], [3.173, 1.825, -10.075], [1.624, 4.521, -10.057], [4.74, 4.635, -10.048], [3.156, 7.358, -10.034], [0.021, 7.36, -10.024], [6.269, 1.887, -9.934], [1.617, 10.141, -8.14], [3.185, 1.834, -8.118], [1.598, 4.574, -8.103], [4.819, 10.12, -8.156], [4.778, 4.608, -8.097], [0.014, 7.359, -8.092], [3.185, 7.373, -8.094], [6.339, 1.854, -8.032], [0.017, 11.037, -7.46], [3.218, 11.037, -7.483], [3.181, 5.527, -7.459], [0.006, 5.511, -7.461], [1.601, 8.304, -7.462], [1.593, 2.75, -7.443], [4.79, 8.287, -7.471], [4.748, 2.78, -7.426], [0.006, -0.005, -5.514], [3.199, 11.04, -5.528], [1.595, 2.756, -5.502], [6.378, 5.521, -5.512], [4.772, 2.766, -5.491], [3.185, 5.525, -5.511], [1.596, 8.29, -5.515], [4.786, 8.286, -5.521], [4.789, 10.122, -4.868], [1.603, 10.127, -4.868], [6.374, 1.839, -4.868], [4.781, 4.61, -4.864], [3.186, 1.833, -4.862], [1.595, 4.602, -4.865], [6.38, 7.365, -4.871], [3.19, 7.368, -4.871], [4.783, 10.125, -2.917], [1.594, 10.125, -2.917], [6.377, 1.841, -2.917], [4.783, 4.602, -2.917], [3.188, 1.841, -2.917], [1.594, 4.602, -2.917], [6.377, 7.363, -2.917], [3.188, 7.363, -2.917], [0.0, 0.0, -2.277], [3.188, 11.045, -2.277], [1.594, 2.761, -2.277], [6.377, 5.522, -2.277], [4.783, 2.761, -2.277], [3.188, 5.522, -2.277], [1.594, 8.284, -2.277], [4.783, 8.284, -2.277], [0.0, 0.0, -0.32], [3.188, 11.045, -0.32], [1.594, 2.761, -0.32], [6.377, 5.522, -0.32], [4.783, 2.761, -0.32], [3.188, 5.522, -0.32], [1.594, 8.284, -0.32], [4.783, 8.284, -0.32], [4.783, 10.125, 0.32], [1.594, 10.125, 0.32], [6.377, 1.841, 0.32], [4.783, 4.602, 0.32], [3.188, 1.841, 0.32], [1.594, 4.602, 0.32], [6.377, 7.363, 0.32], [3.188, 7.363, 0.32], [4.783, 10.125, 2.277], [1.594, 10.125, 2.277], [6.377, 1.841, 2.277], [4.783, 4.602, 2.277], [3.188, 1.841, 2.277], [1.594, 4.602, 2.277], [6.377, 7.363, 2.277], [3.188, 7.363, 2.277], [0.0, 0.0, 2.917], [3.188, 11.045, 2.917], [1.594, 2.761, 2.917], [6.377, 5.522, 2.917], [4.783, 2.761, 2.917], [3.188, 5.522, 2.917], [1.594, 8.284, 2.917], [4.783, 8.284, 2.917], [0.001, 0.001, 4.875], [3.185, 11.044, 4.88], [1.59, 2.76, 4.875], [6.379, 5.52, 4.875], [4.783, 2.758, 4.88], [3.186, 5.519, 4.875], [1.592, 8.284, 4.872], [4.784, 8.284, 4.877], [4.785, 10.129, 5.5], [1.59, 10.121, 5.507], [6.379, 1.838, 5.511], [4.785, 4.603, 5.499], [3.182, 1.844, 5.504], [1.593, 4.597, 5.508], [6.38, 7.36, 5.503], [3.185, 7.364, 5.492], [3.183, 7.364, 7.449], [4.785, 4.605, 7.459], [0.004, 7.355, 7.466], [3.172, 1.849, 7.467], [4.787, 10.135, 7.463], [1.595, 4.593, 7.476], [1.584, 10.112, 7.474], [0.003, 1.833, 7.481], [3.191, 5.529, 8.071], [4.778, 8.285, 8.054], [4.778, 2.763, 8.07], [3.18, 0.003, 8.065], [0.002, 5.514, 8.097], [1.597, 8.271, 8.1], [6.379, 11.042, 8.115], [1.584, 2.762, 8.127], [4.779, 8.292, 9.998], [4.772, 2.766, 10.016], [3.17, 0.013, 10.015], [3.199, 5.544, 10.032], [0.011, 5.503, 10.07], [1.595, 8.249, 10.084], [1.569, 2.762, 10.137], [0.016, 11.03, 10.124], [3.209, 1.834, 10.699], [6.356, 7.353, 10.67], [4.771, 4.606, 10.722], [4.732, 10.102, 10.704], [1.616, 4.62, 10.738], [6.322, 1.851, 10.757], [1.631, 10.097, 10.717], [3.226, 7.378, 10.784], [3.064, 5.423, 12.782], [3.071, 9.353, 12.778], [5.235, 0.304, 12.85], [5.21, 7.39, 12.884], [5.277, 3.609, 12.982], [2.958, 2.022, 13.158], [0.518, 5.562, 13.71], [0.472, 9.322, 13.608], [0.515, 1.906, 14.072], [3.383, 7.442, 14.741], [3.503, 3.875, 14.959], [3.52, 11.079, 14.808], [6.009, 7.635, 15.84], [6.058, -0.067, 15.851], [6.059, 3.78, 15.979], [1.91, 5.707, 16.104], [1.976, 9.304, 16.033], [2.1, 1.857, 16.218], [4.638, 5.754, 17.175], [4.496, 9.305, 17.334], [4.677, 1.808, 17.277], [1.415, 3.784, 18.01], [1.285, 7.556, 18.017], [1.237, 0.029, 18.07], [5.256, 3.809, 19.027], [5.177, 7.468, 19.309], [5.172, 0.076, 19.381], [2.867, 5.691, 19.196], [2.795, 9.331, 19.454], [2.803, 1.882, 19.29], [0.396, 5.615, 20.411], [0.281, 9.216, 20.614], [0.308, 2.01, 20.662]]}, "structure_relaxed_in_r2scan": {"lattice_angstrom": [[6.377, 0.0, 0.0], [0.0, 11.045, 0.0], [0.565, -5.277, 36.952]], "species": ["Sn", "Sn", "Sn", "Pd", "Pd", "Pd", "Pd", "Pd", "Sn", "Sn", "Pd", "Sn", "Sn", "Sn", "Sn", "N", "N", "N", "N", "N", "N", "N", "N", "Ga", "Ga", "Ga", "Ga", "Ga", "Ga", "Ga", "Ga", "N", "N", "N", "N", "N", "N", "N", "N", "Ga", "Ga", "Ga", "Ga", "Ga", "Ga", "Ga", "Ga", "N", "N", "N", "N", "N", "N", "N", "N", "Ga", "Ga", "Ga", "Ga", "Ga", "Ga", "Ga", "Ga", "N", "N", "N", "N", "N", "N", "N", "N", "Ga", "Ga", "Ga", "Ga", "Ga", "Ga", "Ga", "Ga", "N", "N", "N", "N", "N", "N", "N", "N", "Ga", "Ga", "Ga", "Ga", "Ga", "Ga", "Ga", "Ga", "N", "N", "N", "N", "N", "N", "N", "N", "Ga", "Ga", "Ga", "Ga", "Ga", "Ga", "Ga", "Ga", "N", "N", "N", "N", "N", "N", "N", "N", "Ga", "Ga", "Ga", "Ga", "Ga", "Ga", "Ga", "Ga", "N", "N", "N", "N", "N", "N", "N", "N", "Ga", "Ga", "Ga", "Ga", "Ga", "Ga", "Ga", "Ga", "N", "N", "N", "N", "N", "N", "N", "N", "Ga", "Ga", "Ga", "Ga", "Ga", "Ga", "Ga", "Ga", "Pd", "Pd", "Pd", "Pd", "Pd", "Pd", "Sn", "Sn", "Sn", "Sn", "Sn", "Sn", "Pd", "Pd", "Pd", "Pd", "Pd", "Pd", "Sn", "Sn", "Sn", "Sn", "Sn", "Sn", "Pd", "Pd", "Pd", "Pd", "Pd", "Pd", "Sn", "Sn", "Sn"], "cartesian_positions_angstrom": [[3.107, 8.996, -15.891], [2.9, 1.663, -15.646], [2.731, 5.573, -15.592], [5.195, 5.241, -14.667], [5.541, 9.315, -14.541], [5.441, 1.455, -14.416], [1.459, 3.532, -14.266], [1.575, 10.686, -14.418], [3.796, -0.195, -12.996], [4.175, 3.231, -12.944], [2.998, 5.654, -12.889], [1.505, 8.291, -12.895], [4.607, 7.738, -12.78], [0.385, 5.543, -12.7], [0.9, 1.383, -12.505], [3.303, 11.036, -10.791], [4.698, 2.838, -10.752], [1.573, 8.33, -10.688], [1.512, 2.651, -10.692], [4.788, 8.229, -10.664], [0.087, 0.123, -10.74], [3.145, 5.54, -10.65], [0.02, 5.494, -10.616], [1.647, 10.178, -10.111], [4.89, 10.123, -10.136], [3.17, 1.828, -10.089], [1.62, 4.524, -10.06], [4.733, 4.644, -10.047], [3.148, 7.362, -10.025], [0.02, 7.362, -10.01], [6.261, 1.898, -9.948], [1.62, 10.141, -8.136], [3.185, 1.833, -8.123], [1.596, 4.574, -8.096], [4.82, 10.118, -8.156], [4.776, 4.609, -8.089], [0.015, 7.358, -8.075], [3.183, 7.371, -8.078], [6.335, 1.856, -8.039], [0.016, 11.038, -7.469], [3.22, 11.038, -7.487], [3.178, 5.524, -7.457], [0.006, 5.509, -7.456], [1.6, 8.305, -7.456], [1.591, 2.748, -7.451], [4.789, 8.287, -7.469], [4.746, 2.778, -7.429], [0.007, -0.002, -5.516], [3.2, 11.043, -5.528], [1.594, 2.756, -5.504], [6.378, 5.522, -5.505], [4.771, 2.767, -5.491], [3.184, 5.526, -5.506], [1.595, 8.293, -5.507], [4.785, 8.288, -5.515], [4.79, 10.125, -4.869], [1.603, 10.13, -4.869], [6.373, 1.84, -4.87], [4.779, 4.61, -4.863], [3.185, 1.835, -4.864], [1.594, 4.601, -4.866], [6.379, 7.366, -4.871], [3.189, 7.369, -4.871], [4.783, 10.125, -2.917], [1.594, 10.125, -2.917], [6.377, 1.841, -2.917], [4.783, 4.602, -2.917], [3.188, 1.841, -2.917], [1.594, 4.602, -2.917], [6.377, 7.363, -2.917], [3.188, 7.363, -2.917], [0.0, 0.0, -2.277], [3.188, 11.045, -2.277], [1.594, 2.761, -2.277], [6.377, 5.522, -2.277], [4.783, 2.761, -2.277], [3.188, 5.522, -2.277], [1.594, 8.284, -2.277], [4.783, 8.284, -2.277], [0.0, 0.0, -0.32], [3.188, 11.045, -0.32], [1.594, 2.761, -0.32], [6.377, 5.522, -0.32], [4.783, 2.761, -0.32], [3.188, 5.522, -0.32], [1.594, 8.284, -0.32], [4.783, 8.284, -0.32], [4.783, 10.125, 0.32], [1.594, 10.125, 0.32], [6.377, 1.841, 0.32], [4.783, 4.602, 0.32], [3.188, 1.841, 0.32], [1.594, 4.602, 0.32], [6.377, 7.363, 0.32], [3.188, 7.363, 0.32], [4.783, 10.125, 2.277], [1.594, 10.125, 2.277], [6.377, 1.841, 2.277], [4.783, 4.602, 2.277], [3.188, 1.841, 2.277], [1.594, 4.602, 2.277], [6.377, 7.363, 2.277], [3.188, 7.363, 2.277], [0.0, 0.0, 2.917], [3.188, 11.045, 2.917], [1.594, 2.761, 2.917], [6.377, 5.522, 2.917], [4.783, 2.761, 2.917], [3.188, 5.522, 2.917], [1.594, 8.284, 2.917], [4.783, 8.284, 2.917], [-0.006, 0.002, 4.871], [3.177, 11.046, 4.876], [1.586, 2.763, 4.873], [6.374, 5.52, 4.872], [4.778, 2.76, 4.879], [3.18, 5.52, 4.873], [1.586, 8.285, 4.868], [4.778, 8.285, 4.873], [4.777, 10.131, 5.503], [1.581, 10.121, 5.51], [6.375, 1.838, 5.514], [4.777, 4.606, 5.505], [3.176, 1.844, 5.509], [1.587, 4.598, 5.515], [6.374, 7.36, 5.504], [3.178, 7.364, 5.497], [3.171, 7.362, 7.448], [4.771, 4.608, 7.461], [-0.006, 7.354, 7.457], [3.165, 1.846, 7.468], [4.77, 10.135, 7.458], [1.583, 4.591, 7.48], [1.568, 10.112, 7.47], [-0.003, 1.832, 7.477], [3.175, 5.531, 8.089], [4.769, 8.282, 8.062], [4.773, 2.762, 8.077], [3.162, -0.004, 8.077], [-0.011, 5.518, 8.109], [1.584, 8.269, 8.111], [6.36, 11.04, 8.127], [1.577, 2.757, 8.14], [4.772, 8.291, 9.989], [4.769, 2.768, 10.011], [3.143, 0.005, 10.022], [3.175, 5.551, 10.055], [-0.01, 5.513, 10.071], [1.584, 8.25, 10.076], [1.566, 2.758, 10.141], [-0.007, 11.028, 10.12], [3.217, 1.827, 10.7], [6.35, 7.364, 10.705], [4.754, 4.607, 10.743], [4.708, 10.09, 10.72], [1.584, 4.618, 10.737], [6.314, 1.849, 10.782], [1.601, 10.088, 10.748], [3.22, 7.398, 10.804], [3.066, 5.419, 12.766], [3.103, 9.301, 12.779], [5.27, 0.339, 12.813], [5.248, 7.35, 12.928], [5.336, 3.69, 12.999], [2.994, 2.067, 13.159], [0.566, 5.597, 13.817], [0.476, 9.312, 13.618], [0.521, 1.936, 14.068], [3.39, 7.427, 14.725], [3.552, 3.904, 14.95], [3.542, 11.074, 14.746], [6.021, 7.604, 15.856], [6.076, -0.056, 15.789], [6.085, 3.779, 15.982], [1.96, 5.709, 16.138], [2.001, 9.301, 15.984], [2.156, 1.878, 16.146], [4.65, 5.75, 17.188], [4.522, 9.334, 17.324], [4.703, 1.782, 17.246], [1.453, 3.764, 17.998], [1.33, 7.581, 18.013], [1.268, 0.038, 17.996], [5.284, 3.792, 18.979], [5.196, 7.485, 19.267], [5.193, 0.062, 19.382], [2.885, 5.679, 19.226], [2.826, 9.368, 19.459], [2.85, 1.861, 19.241], [0.4, 5.622, 20.395], [0.334, 9.218, 20.597], [0.357, 1.994, 20.594]]}}], "notes_on_the_results": {"notes": ["the search could add or remove atoms at the chemical potentials given, as if from a reservoir, and the interface energy includes what that gained; had the two crystals been their only source, with pure elements left over, the same cells would give 1.89 J/m², or less if those elements reacted in turn"]}, "run_times": ["structure search with the learned potential PET-MAD, 2 runs (192 to 202 atoms): 666 to 668 s each on 16 vCPUs (Intel Xeon).", "r²SCAN relaxation in our DFT code, 2 runs (192 to 202 atoms): 341 to 372 s each on 16 vCPUs (AMD EPYC, Intel Xeon).", "r²SCAN single point in our DFT code (202 atoms): 1,607 s on 16 vCPUs (Intel Xeon).", "r²SCAN single point in our DFT code (192 atoms): 274 s on 16 vCPUs (Intel Xeon)."]}